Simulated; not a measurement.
{"formula": "La6Rh3Zn", "space_group": "P2_1/m", "property": "relaxed structure and formation energy", "method": {"name": "r²SCAN", "program": "dft", "known_error": "On alloys and other crystals with few anions or none in our tests, it missed measured formation enthalpies by 0.05 eV per atom and volumes by 1.5% on average. Its competing phases and elements may have used any of our builds. Put on one zero, their energies agreed within 0.13 meV per atom in nine of ten, but about one magnetic run in fifty ended in another state."}, "notes": ["The hull is built from a list of measured and predicted phases of these elements, in the same method. Most of those were relaxed by a learned potential and then loosely by DFT, which in a few left the potential's cell as it was.", "In our tests the cohesive energies of 22 transition metals missed by 0.4 eV per atom on average, and a compound carries its elements' errors in proportion.", "The states at the Fermi level are averaged over about 0.1 eV.", "A label such as La1 counts that element's sites, in the structure's order.", "The formation energy is relative to double hcp La, fcc Rh and hcp Zn.", "Our list of phases has no other structure of this formula, so none was compared."], "structure": {"cell": {"a": 12.245, "b": 4.195, "c": 12.367, "beta": 110.01}, "sites": [["La", "2e", 0.0423, 0.25, 0.3967], ["La", "2e", 0.1057, 0.25, 0.9417], ["La", "2e", 0.3702, 0.25, 0.5412], ["La", "2e", 0.5717, 0.25, 0.9086], ["La", "2e", 0.7169, 0.25, 0.2399], ["La", "2e", 0.7805, 0.25, 0.7408], ["Rh", "2e", 0.0535, 0.25, 0.1651], ["Rh", "2e", 0.3409, 0.25, 0.9194], ["Rh", "2e", 0.8047, 0.25, 0.5031], ["Zn", "2e", 0.4476, 0.25, 0.2991]], "relaxed_in": "r²SCAN", "before_relaxation": {"source": "a calculated one from the Alexandria database", "space_group": "P2_1/m", "cell": {"a": 12.297, "b": 4.215, "c": 12.318, "beta": 110}, "sites": [["La", "2e", 0.0401, 0.25, 0.3948], ["La", "2e", 0.1086, 0.25, 0.943], ["La", "2e", 0.3712, 0.25, 0.5383], ["La", "2e", 0.5714, 0.25, 0.9079], ["La", "2e", 0.7154, 0.25, 0.243], ["La", "2e", 0.7817, 0.25, 0.7414], ["Rh", "2e", 0.0529, 0.25, 0.1641], ["Rh", "2e", 0.342, 0.25, 0.9197], ["Rh", "2e", 0.8032, 0.25, 0.5038], ["Zn", "2e", 0.4465, 0.25, 0.2985]]}}, "values": {"formation_energy_eV_per_atom": -0.564, "energy_above_hull_meV_per_atom": 41, "cohesive_energy_eV_per_atom": 4.7, "band_gap_eV": 0.0, "states_at_fermi_level_per_eV_per_atom": 0.8, "unenhanced_sommerfeld_coefficient_mJ_per_K2_per_mol_of_atoms": 1.88, "density_g_per_cm3": 6.72, "volume_Å3_per_atom": 29.85, "magnetic_order": "none", "dimensions_of_bonding": 3, "is_polar": false, "nearest_neighbours_Å": {"La–Rh": 2.8, "La–Zn": 3.2}, "neighbours": {"La1": "4 Rh (2 at 2.80, 1 at 2.91 and 1 at 3.58 Å) and 6 La at 3.72 to 3.81 Å", "La2": "4 Rh (2 at 2.86, 1 at 2.99 and 1 at 3.04 Å) and 3 La (1 at 3.91 and 2 at 3.97 Å)", "La3": "2 Rh at 2.91 Å (92° apart), 3 Zn (2 at 3.20 and 1 at 3.44 Å) and 5 La (1 at 3.80, 2 at 3.85 and 2 at 3.95 Å)", "La4": "3 Rh (1 at 2.87 and 2 at 2.92 Å), 2 Zn at 3.26 Å and 6 La at 3.80 to 3.98 Å", "La5": "3 Rh (2 at 2.80 and 1 at 3.06 Å), 1 Zn at 3.61 Å and 6 La at 3.79 to 3.98 Å", "La6": "3 Rh (2 at 2.87 and 1 at 3.05 Å), 2 Zn at 3.39 Å and 6 La at 3.80 to 3.95 Å", "Rh1 and Rh2": "6 La at 2.80 to 3.04 Å [octahedron, angles 82 to 102°]", "Rh3": "7 La (6 at 2.80 to 3.06 and 1 at 3.58 Å)", "Zn": "8 La at 3.20 to 3.61 Å"}, "lowest_mixture_of_other_formulas": [{"formula": "La5Rh3", "space_group": "P-1", "share_of_atoms": 0.6, "formation_energy_eV_per_atom": -0.67, "structure_is_from": "Alexandria"}, {"formula": "La7Rh3", "space_group": "P6_3mc", "share_of_atoms": 0.25, "formation_energy_eV_per_atom": -0.572, "structure_is_from": "the Materials Project"}, {"formula": "LaZn2", "space_group": "Imma", "share_of_atoms": 0.15, "formation_energy_eV_per_atom": -0.4, "structure_is_from": "the Materials Project"}], "energy_above_that_mixture_meV_per_atom": 41}, "notes_on_the_results": {"notes": ["DFT reaches this structure both by itself and after a learned potential has taken the relaxation's first steps. No distortion of lower symmetry was looked for, except any that an order of spins or orbitals brings, so the crystal may be unstable against one.", "No lower state came from starting with parallel spins."]}, "run_times": {"relaxation_and_ground_state": ["The learned potential PET-MAD, first guess at the structure, which DFT may not use (20 atoms): 21 s on 4 vCPUs (Intel Xeon).", "r²SCAN single point, 2 runs (20 atoms, 18 k-points, spin-polarised): 2.7 to 3.7 min each on 4 vCPUs (Intel Xeon).", "r²SCAN single point, 4 runs (20 atoms): from 17 s (56 k-points, light settings) to 65 s (56 k-points, spin-polarised, light settings) on 16 vCPUs, summing to 2.3 min.", "r²SCAN relaxation, 2 runs (20 atoms): 24 s (32 k-points, 4 steps) and 56 s (81 k-points, 7 steps) on 16 vCPUs (Intel Xeon).", "r²SCAN single point with band energies (20 atoms, 84 k-points, bands at 148 k-points): 50 s on 16 vCPUs (Intel Xeon).", "Together these used 99 vCPU-minutes."]}}